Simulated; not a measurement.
{"material": "GdSi on GaAs(001)", "family": "semiconductors under one contact", "design": {"semiconductor": "GaAs", "face": "(001)", "contact": "GdSi"}, "name": "GdSi on GaAs(001)", "semiconductor": "GaAs", "semiconductor_face": "(001)", "contact": "GdSi", "contact_structure": "FeB type", "contact_space_group": "Pnma", "spin": "none, so any magnetic order is left out", "terminating_element": null, "segregated_element": null, "method": "Periodic cells of alternating semiconductor and contact, each with two interfaces and its own orientation of the contact, which takes the strain. The learned potential PET-MAD chose each cell's endings and arrangement. Our DFT code then relaxed all but the semiconductor's middle in r²SCAN (PAW, 480 eV). A barrier joins r²SCAN's Fermi level to the bulk's HSE06 band edges through the electrostatic potential in that middle, with spin–orbit coupling in the valence edge. It and the interface energy are means of the cell's two interfaces. The interface energy is against the bulk semiconductor and the strained contact, whose strain energy is the learned potential's, at the chemical potentials given, which are in the middle of any range that is left free, and against the pure element for any added atoms. That with no reservoir has each cell at the potentials that favour it least, of those that the two crystals allow. A relaxation has settled once its forces are under 0.12 eV/Å and the next step promises under 0.03 eV, or once they are under 0.35 eV/Å and two steps have gained under 0.03 eV.", "check_against_measurements": {"summary": "The calculated electron barriers were compared with 84 published values, for cleanly laid metals and a few silicides on 16 semiconductors, and their difference between two semiconductors under one contact was 0.42 eV off (root mean square), or 0.38 eV without two partly finished cases. Diamond, SiC, GaN and ZnO were then set aside, as their barriers had been 0.6 to 1.2 eV off in separate checks of changing the contact, and on the other eleven it was 0.30 eV off, against 0.58 eV for predicting none, with barriers that were 0.16 eV too low on average, and nearly 0.4 eV on ZnS, ZnTe and CdTe. The difference between two contacts on one III–V crystal was worse than predicting none, and so was that between two nitrides or other such compounds on Si or Ge. On Ge, counting a later comparison, six of the seven contacts that were calculated under 0.35 eV measure 0.49 to 0.60. The ordered alloys, InAs, GaSb, AlSb, AlP, BP, BAs, BeTe, CdSe, the polar faces of CdS, compound contacts on any of these but Si and Ge, hole barriers, interface energies and the effect of changing the face are unchecked.", "properties": {"electron barrier": {"bar": "missed, with an error in a change of 0.42 eV, against a bar of 0.40 and 1.50 for predicting no change, once two partly finished cases are counted", "least_change_taken_as_resolved": "0.45 eV"}}, "failed": {"a barrier's change between two contacts on one III–V crystal": "an error in a change of 0.22 eV, against a bar of 0.40 and 0.17 for predicting no change", "a barrier's change between two nitrides or other such compounds on Si or Ge": "an error in a change of 0.36 eV, against a bar of 0.40 and 0.26 for predicting no change"}}, "known_limit": "Where our DFT code holds a lanthanide's 4f shell in the core, it uses pslibrary's PAW files with an added f projector. That projector was set by agreement with VASP, so a repeat in VASP isn't wholly independent.", "notes": ["arsenic's chemical potential is against its layers as r²SCAN relaxed them, which lie much further apart than in grey arsenic", "the 4f electrons of Gd are held in the core, as for a trivalent atom", "every interface is clean and at 0 K; the search lets the outer 3 to 4 Å of each crystal mix, which for a reactive metal can take up most or all of the contact, as that may be only 11 Å thick", "the search is short and can miss the lowest arrangement, and the barriers have no image lowering or band bending", "the k-mesh is shifted to leave out the zone's centre, so states at a band's very edge aren't sampled; a negative barrier means that the Fermi level lies in the band, and its size is rough", "VASP supplied the band edges' small steps from the k-mesh to the true extrema, and the spin–orbit shift", "the learned potential was given Y in place of Gd"], "caution": "Some of these results are doubtful; see the notes after them.", "electron_barrier_eV": 0.46, "hole_barrier_eV": 0.77, "hse06_band_gap_eV": 1.23, "interface_energy_J_per_m2": -0.9, "interface_energy_with_no_reservoir_J_per_m2": 0.12, "values_are": "means over the cells", "cells_without_a_result": 0, "barrier_standard_error_eV": 0.27, "barrier_standard_error_is": "from the difference between a cell's two interfaces", "chemical_potentials_against_the_elements_eV": {"Ga": -0.45, "As": -0.45, "Gd": -0.91, "Si": -0.91}, "cells": [{"contact_face": "(001)", "contact_strains_percent": [3.9, 0.2], "area_angstrom2": 64.3, "formula": "As36Ga32Gd23Si16", "electron_barrier_eV": 0.46, "hole_barrier_eV": 0.77, "interface_energy_J_per_m2": -0.9, "rough_electron_barriers_at_the_semiconductors_upper_and_lower_faces_from_the_field_in_its_middle_eV": [0.19, 0.73], "k_mesh": [4, 4, 1], "largest_force_eV_per_angstrom": 0.05, "relaxation_settled": true, "thickest_mixed_layer_angstrom": 2.5, "contact_atoms": 39, "contact_atoms_over_3.6_angstrom_from_the_semiconductors": 24, "structure_from_the_learned_potential": {"lattice_angstrom": [[8.019, 0.0, 0.0], [0.0, 8.019, 0.0], [3.948, 1.276, 38.588]], "species": ["Si", "Si", "Gd", "Gd", "Si", "Si", "Gd", "Gd", "As", "As", "Gd", "Gd", "As", "As", "Gd", "Ga", "Ga", "Ga", "Ga", "As", "As", "As", "As", "Ga", "Ga", "Ga", "Ga", "As", "As", "As", "As", "Ga", "Ga", "Ga", "Ga", "As", "As", "As", "As", "Ga", "Ga", "Ga", "Ga", "As", "As", "As", "As", "Ga", "Ga", "Ga", "Ga", "As", "As", "As", "As", "Ga", "Ga", "Ga", "Ga", "As", "As", "As", "As", "Ga", "Ga", "Ga", "Ga", "As", "As", "As", "As", "Ga", "Ga", "Ga", "Ga", "Gd", "Gd", "As", "As", "Gd", "Gd", "As", "As", "Gd", "Gd", "Si", "Si", "Gd", "Gd", "Si", "Si", "Si", "Si", "Gd", "Gd", "Gd", "Gd", "Si", "Si", "Si", "Si", "Gd", "Gd", "Gd", "Gd", "Si", "Si"], "cartesian_positions_angstrom": [[0.049, 3.85, -15.603], [4.072, 3.851, -15.586], [2.063, 6.067, -15.583], [6.074, 6.069, -15.532], [2.068, 3.252, -14.257], [6.066, 3.261, -14.23], [0.038, 0.991, -14.042], [4.08, 0.919, -13.895], [1.964, 7.193, -13.017], [6.169, 7.064, -12.822], [0.147, 4.87, -12.694], [4.004, 5.046, -12.64], [4.008, 2.412, -11.455], [0.037, 2.347, -11.371], [8.028, 7.722, -10.611], [2.328, 5.701, -10.147], [5.932, 2.238, -10.017], [2.118, 2.142, -9.962], [5.136, 5.995, -9.98], [2.06, 7.945, -8.655], [5.936, 0.054, -8.646], [6.04, 4.148, -8.515], [2.072, 3.991, -8.387], [0.005, 8.003, -7.145], [0.02, 4.049, -7.086], [4.078, 3.974, -7.051], [3.991, -0.015, -7.083], [4.016, 6.0, -5.674], [4.017, 1.978, -5.661], [8.019, 6.037, -5.677], [8.007, 2.001, -5.716], [6.015, 2.005, -4.253], [6.015, 6.015, -4.253], [2.005, 2.005, -4.253], [2.005, 6.015, -4.253], [6.015, 4.01, -2.835], [6.015, 0.0, -2.835], [2.005, 4.01, -2.835], [2.005, 0.0, -2.835], [0.0, 0.0, -1.418], [0.0, 4.01, -1.418], [4.01, 0.0, -1.418], [4.01, 4.01, -1.418], [0.0, 2.005, 0.0], [0.0, 6.015, 0.0], [4.01, 2.005, 0.0], [4.01, 6.015, 0.0], [2.005, 6.015, 1.418], [2.005, 2.005, 1.418], [6.015, 6.015, 1.418], [6.015, 2.005, 1.418], [2.005, 0.0, 2.835], [2.005, 4.01, 2.835], [6.015, 0.0, 2.835], [6.015, 4.01, 2.835], [4.01, 4.01, 4.253], [4.01, 0.0, 4.253], [8.019, 4.01, 4.253], [8.019, 0.0, 4.253], [4.01, 6.018, 5.715], [4.008, 2.003, 5.646], [8.019, 6.018, 5.715], [8.018, 2.003, 5.646], [2.003, 1.961, 7.031], [6.013, 1.961, 7.031], [6.015, 6.006, 7.143], [2.005, 6.006, 7.143], [2.005, 3.912, 8.529], [6.015, 3.912, 8.529], [2.003, 0.062, 8.59], [6.013, 0.062, 8.59], [4.005, 0.854, 9.888], [-0.004, 0.854, 9.888], [4.009, 3.476, 10.068], [-0.001, 3.476, 10.068], [6.01, 5.719, 10.903], [2.001, 5.718, 10.904], [-0.008, 7.489, 11.908], [4.002, 7.489, 11.908], [4.005, 2.242, 12.939], [8.015, 2.242, 12.939], [6.011, 4.348, 13.386], [2.001, 4.348, 13.387], [8.016, 6.233, 14.396], [4.005, 6.233, 14.395], [6.01, 0.534, 14.613], [2.0, 0.534, 14.613], [6.011, 3.312, 15.967], [2.001, 3.312, 15.969], [4.004, 1.122, 15.978], [8.014, 1.122, 15.978], [-0.003, 5.12, 17.323], [4.005, 5.121, 17.321], [6.012, 7.374, 17.389], [2.0, 7.375, 17.391], [-0.001, 2.231, 18.777], [4.004, 2.23, 18.774], [6.01, 4.496, 18.778], [2.001, 4.497, 18.782], [6.01, 0.485, 20.193], [1.999, 0.48, 20.208], [0.0, 6.24, 20.21], [4.002, 6.244, 20.203], [6.019, 3.36, 21.57], [1.99, 3.354, 21.586], [8.021, 1.113, 21.662], [3.995, 1.116, 21.656]]}, "structure_relaxed_in_r2scan": {"lattice_angstrom": [[8.019, 0.0, 0.0], [0.0, 8.019, 0.0], [3.968, 1.229, 38.836]], "species": ["Si", "Si", "Gd", "Gd", "Si", "Si", "Gd", "Gd", "As", "As", "Gd", "Gd", "As", "As", "Gd", "Ga", "Ga", "Ga", "Ga", "As", "As", "As", "As", "Ga", "Ga", "Ga", "Ga", "As", "As", "As", "As", "Ga", "Ga", "Ga", "Ga", "As", "As", "As", "As", "Ga", "Ga", "Ga", "Ga", "As", "As", "As", "As", "Ga", "Ga", "Ga", "Ga", "As", "As", "As", "As", "Ga", "Ga", "Ga", "Ga", "As", "As", "As", "As", "Ga", "Ga", "Ga", "Ga", "As", "As", "As", "As", "Ga", "Ga", "Ga", "Ga", "Gd", "Gd", "As", "As", "Gd", "Gd", "As", "As", "Gd", "Gd", "Si", "Si", "Gd", "Gd", "Si", "Si", "Si", "Si", "Gd", "Gd", "Gd", "Gd", "Si", "Si", "Si", "Si", "Gd", "Gd", "Gd", "Gd", "Si", "Si"], "cartesian_positions_angstrom": [[0.035, 3.898, -15.747], [4.046, 3.904, -15.726], [2.037, 6.122, -15.696], [6.055, 6.121, -15.692], [2.03, 3.356, -14.366], [6.059, 3.359, -14.362], [0.035, 1.088, -14.076], [4.048, 1.036, -13.902], [1.958, 7.202, -13.096], [6.134, 7.181, -13.078], [0.055, 4.898, -12.74], [4.038, 5.11, -12.652], [4.014, 2.477, -11.391], [0.014, 2.357, -11.329], [8.01, 7.675, -10.702], [2.503, 5.772, -10.087], [5.946, 2.181, -9.956], [2.088, 2.153, -9.945], [5.379, 5.829, -10.043], [2.057, 7.96, -8.641], [5.957, -0.027, -8.634], [6.001, 4.058, -8.405], [2.031, 4.024, -8.389], [0.0, 8.01, -7.164], [0.002, 4.036, -7.06], [4.019, 3.952, -7.019], [4.004, -0.023, -7.103], [4.01, 6.0, -5.663], [4.011, 1.954, -5.637], [8.019, 6.043, -5.667], [8.018, 1.992, -5.692], [6.015, 2.005, -4.253], [6.015, 6.015, -4.253], [2.005, 2.005, -4.253], [2.005, 6.015, -4.253], [6.015, 4.01, -2.835], [6.015, 0.0, -2.835], [2.005, 4.01, -2.835], [2.005, 0.0, -2.835], [0.0, 0.0, -1.418], [0.0, 4.01, -1.418], [4.01, 0.0, -1.418], [4.01, 4.01, -1.418], [0.0, 2.005, 0.0], [0.0, 6.015, 0.0], [4.01, 2.005, 0.0], [4.01, 6.015, 0.0], [2.005, 6.015, 1.418], [2.005, 2.005, 1.418], [6.015, 6.015, 1.418], [6.015, 2.005, 1.418], [2.005, 0.0, 2.835], [2.005, 4.01, 2.835], [6.015, 0.0, 2.835], [6.015, 4.01, 2.835], [4.01, 4.01, 4.253], [4.01, 0.0, 4.253], [8.019, 4.01, 4.253], [8.019, 0.0, 4.253], [4.008, 6.013, 5.704], [4.008, 1.999, 5.639], [8.018, 6.013, 5.704], [8.018, 1.999, 5.639], [2.003, 1.954, 7.02], [6.013, 1.954, 7.02], [6.013, 5.989, 7.133], [2.004, 5.989, 7.134], [2.002, 3.904, 8.512], [6.012, 3.904, 8.512], [2.002, 0.035, 8.557], [6.012, 0.035, 8.557], [4.007, 0.822, 9.86], [-0.003, 0.822, 9.862], [4.007, 3.448, 10.039], [-0.003, 3.447, 10.039], [6.012, 5.742, 10.912], [2.0, 5.742, 10.912], [-0.004, 7.501, 11.906], [4.006, 7.5, 11.904], [4.005, 2.247, 12.927], [8.014, 2.248, 12.929], [6.009, 4.359, 13.42], [2.001, 4.36, 13.419], [8.015, 6.277, 14.438], [4.004, 6.281, 14.433], [6.01, 0.612, 14.676], [1.999, 0.611, 14.677], [6.008, 3.351, 16.043], [2.001, 3.351, 16.043], [4.005, 1.154, 16.051], [8.014, 1.152, 16.052], [-0.005, 5.144, 17.386], [4.004, 5.141, 17.382], [6.008, 7.394, 17.446], [2.001, 7.394, 17.445], [-0.006, 2.305, 18.877], [4.004, 2.303, 18.872], [6.009, 4.549, 18.9], [1.998, 4.549, 18.898], [6.009, 0.537, 20.274], [1.998, 0.535, 20.27], [-0.005, 6.291, 20.305], [4.002, 6.306, 20.286], [6.016, 3.374, 21.689], [1.99, 3.374, 21.69], [8.013, 1.124, 21.771], [4.002, 1.129, 21.746]]}}], "notes_on_the_results": {"notes": ["in cell 1 the two interfaces together are rich in the semiconductor's anions, as the search could choose among a face's endings and add atoms; a real contact with fewer to draw on could have another barrier", "at electron barriers under 0.23 eV the Fermi level is inside r²SCAN's own conduction band, whose electrons may hold the barrier up", "in its cell the two crystals have mixed, so the interface isn't abrupt: the barrier there is that of the mixed layer found, and not of the contact's own crystal and face, and the interface energy includes the heat of that reaction, as far as this thin cell and short search let it go", "the search could add or remove atoms at the chemical potentials given, as if from a reservoir, and the interface energy includes what that gained; had the two crystals been their only source, with pure elements left over, the same cells would give 0.12 J/m², or less if those elements reacted in turn", "the calculated gap is 0.2 to 0.4 eV narrower than the measured one"]}, "run_times": ["structure search with the learned potential PET-MAD, 3 runs (107 to 178 atoms): 544 to 804 s each on 16 vCPUs (AMD EPYC).", "r²SCAN relaxation in our DFT code (107 atoms): 414 s on 16 vCPUs (Intel Xeon).", "r²SCAN single point in our DFT code (107 atoms): 656 s on 16 vCPUs (AMD EPYC)."]}